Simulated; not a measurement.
{"formula": "Nb3Al", "space_group": "Pm-3n", "property": "relaxed structure and ground state", "method": {"name": "LDA", "program": "dft", "in_general": "The crystal is relaxed with density functional theory in a plane-wave PAW code, using LDA, the local density approximation, with spin. DFT starts from a learned potential's guess (PET-MAD or PET-OMat) where that lies near the starting structure, and from the starting structure too where the guess goes far. A few collinear magnetic orders are tried wherever a moment survives, and the relaxation keeps the starting symmetry unless such an order lowers it. All this is at 0 K, for perfectly ordered crystals, without zero-point energy, spin–orbit coupling, a Hubbard U or long-range dispersion forces.", "caveats": ["Its PAW files were made for PBE, and in tests two programs' LDA formation energies typically differed by 0.01 eV per atom, and by 0.02 in oxides."]}, "values": {"volume_Å3_per_atom": 16.64, "density_g_per_cm3": 7.62, "formation_energy_eV_per_atom": -0.178, "band_gap_eV": 0.0, "magnetic_order": "none"}, "structure": {"cell": {"a": 5.106}, "sites": [["Nb", "6c", 0.25, 0, 0.5], ["Al", "2a", 0, 0, 0]], "relaxed_in": "LDA", "starting_structure": "a calculated one from the Materials Project", "before_relaxation": {"space_group": "Pm-3n", "cell": {"a": 5.207}, "sites": [["Nb", "6c", 0.25, 0, 0.5], ["Al", "2a", 0, 0, 0]]}}, "notes_on_the_results": {"notes": ["Relaxed Nb₃Al: space group Pm-3n, 8 atoms in the primitive cell, 16.64 Å³ per atom, 7.62 g/cm³", "Neighbours: Nb has 10 Nb (2 at 2.55 and 8 at 3.13 Å) and 4 Al at 2.85 Å. Al has 12 Nb at 2.85 Å [icosahedron].", "Formation energy: −0.178 eV per atom, from bcc Nb (space group Im-3m) and fcc Al (space group Fm-3m).", "Magnetism: no moments. No lower state came from starting with parallel or opposed spins.", "Band gap (LDA): none, so it is a metal. The density of states at the Fermi level, averaged over about 0.1 eV, is 1.53 per eV per atom."]}, "run_times": {"this_calculation": ["LDA single point, 11 runs: from 4 s (8 atoms, 256 k-points, light settings) to 17 s (16 atoms, 128 k-points, spin-polarised, light settings) on 4 vCPUs, summing to 95 s.", "LDA relaxation (8 atoms, 250 k-points, 5 steps): 9 s on 4 vCPUs (Intel Xeon).", "LDA single point with band energies, 2 runs (8 atoms, 500 k-points, bands at 78 k-points): 8 to 9 s each on 4 vCPUs (Intel Xeon).", "Together these used 8.1 vCPU-minutes."]}}